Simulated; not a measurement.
{"step": "HfH(cyclo[CCHCHCHCH])(Cp)* → HfH(Cp)* + cyclo[CCHCHCHCH]*", "abbreviations": {"Cp": "cyclopentadienyl, C5H5"}, "face": "HfN(100)", "about": "Part of a network of reactions for the thermal atomic layer deposition of HfN on itself. The slab was cut from the crystal at rev-vdW-DF2's lattice (a = 4.529 Å), and is 6.9 Å thick, with its lowest 50% of atoms held and Hf and N outermost. In rev-vdW-DF2 it had the lowest surface energy of 6 endings with the film's own formula, of 6 low-index faces that aren't polar, each in its smallest cell. In rev-vdW-DF2's tests of this slab with Cl, CO and an adatom, a finer k-mesh than the energies' moved an energy of adsorption by up to 0.02 eV (1.1%), a wider cell (where the site was the same) by 0.01 eV (0.6%), and more held layers by 0.07 eV (3.0%), where the percentages are of those energies' mean size. Its low work function can bring the program's warning of density in the vacuum, but 7.5 Å more vacuum moved the energies of NH₃, NH₂ and Br by at most 0.001 eV (0.1% of their binding). Vibrations are taken on a rigid slab, so by the reduced mass the stretch of a bond to one of its N, other than H's, can be a quarter or more too low.", "method": "Plane-wave PAW DFT in our DFT code. rev-vdW-DF2 made the structures and vibrations, from starts that learned potentials proposed, and r²SCAN+rVV10, optB88-vdW and RPBE are single points on those structures. optB88-vdW is close kin to rev-vdW-DF2, so their agreement shows little, and RPBE has no dispersion, so it binds large fragments too weakly. A star marks what is adsorbed. Each fragment is alone in its cell on a clean face, where a film that grows is crowded and rough. Energies are electronic, with no zero-point energy unless they say so. The slab is Hf60N60, with its lowest 60 atoms held, in a cell of 1.54 nm² by 25 Å, with a dipole correction. Its k-mesh is 2×2 shifted for structures and 3×3 shifted for energies, which are extrapolated from a Gaussian smearing of 0.2 eV. Each energy had a search for lower electronic states. rev-vdW-DF2's also tested for a magnet, and the other methods have spin only where it found one. Wavenumbers are with the slab held still, so by the reduced mass the stretch of a bond to one of its atoms is too low, by up to about half where that atom is much the lighter. Reactants and products are each at their lowest found, and apart, from runs that aren't among those timed here. Atoms count as bonded within 1.22 times the sum of their covalent radii plus 0.1 Å, and hollows of different stacking aren't told apart.", "search": "The learned potential PET-MAD began 32 scans, and refined the lowest, which it also tried at 24 other places. Another learned potential climbed from 32 copies of the lowest tops. DFT tried 1 of the lowest paths, and a lower one may exist. Moves between sites and conformers are taken to be faster than the step. One calculator jumped between all these structures, which is the likely cause of any warning on its trajectory's energy.", "known_errors": ["Against 15 barriers of small molecules on Ru, Rh, Ir and NiAl, derived from measurements (three are those of functionals that match molecular beams, one of them RPBE), the mean absolute error was 0.41 eV (46% of the mean size) in rev-vdW-DF2, 0.50 (55%) in r²SCAN+rVV10, 0.35 (39%) in optB88-vdW and 0.16 (18%) in RPBE. On average rev-vdW-DF2 put the 7 from the gas 0.56 eV (77%) too low, the 5 splittings on the surface 0.29 eV (31%) too low and the 3 recombinations 0.28 eV (22%) too high. In rev-vdW-DF2, 29 differences between them of over 0.2 eV (0.87 on average) were 58% off, and 86% had the right sign. So rev-vdW-DF2 missed our pass mark (0.2 eV and 25%, with differences under 50% off and 85% right in sign). RPBE met it. Trends between faces are barely tested. No measured case had a halogen, a precursor or a large ligand, or was on Mo or a silicide.", "In all 26 whole reactions that were checked against tabulated enthalpies (of metal halides, carbonyls and RuO₄), all four methods put the way from the gaseous precursor to the film too far uphill, by a mean 1.6 to 1.9 eV a molecule (47% to 57% of the mean size). Their spread doesn't show this error, and how it's shared among the steps is unknown.", "A random 162 steps were searched again on PET-MAD alone, about three times as hard and from another seed. In rev-vdW-DF2 its top was over 0.1 eV lower (about 14% of a typical barrier) in 24, and that much higher in 11. Only 10 of the lower ones were converged saddles that lead to the products, and those were at most 0.5 eV lower.", "As a test of the program alone, VASP made r²SCAN+rVV10 single points on the same structures for 1099 steps of smaller fragments without spin. Its barriers differed from our DFT code's by a mean 0.004 eV (0.6% of their mean size), and by at most 0.03."], "outcome": "The top is a saddle that was converged on DFT's forces, with a negative curvature along its mode. DFT relaxations from its two sides gave the structures before and after it. Those could stop at 0.05 eV/Å, so either may be a shelf and no true minimum.", "top_above_the_reactants_eV": {"rev-vdW-DF2": 1.58, "r²SCAN+rVV10": 1.48, "optB88-vdW": 1.5, "RPBE": 1.78, "range": "0.30 eV, 19% of their mean size (0.10 eV without RPBE)"}, "reaction_energy_eV": {"rev-vdW-DF2": 1.1, "r²SCAN+rVV10": 0.98, "optB88-vdW": 0.98, "RPBE": 1.11, "range": "0.13 eV, 12% of their mean size (0.12 eV without RPBE)", "signs": "agree"}, "rates": {"about": "By transition-state theory, at kT/h over the highest in free energy of the top and the two sides, with no tunnelling, diffusion or count of equivalent paths. Where two fragments meet, a constant is per site, and is to be multiplied by both coverages. The adsorbate's atoms vibrate harmonically on a rigid slab, with imaginary modes and those under 50 cm⁻¹ raised to that, which understates the entropy of what is loosely bound.", "°C": [200, 300, 400], "forward": {"rev-vdW-DF2_zero_point_change_to_the_top_eV": -0.14, "rev-vdW-DF2_prefactor_over_the_top_at_300_°C_per_s": "6.6e+12", "log10_rate_constant_per_s": {"rev-vdW-DF2": [-2.7, 0.1, 2.1], "r²SCAN+rVV10": [-1.6, 1.0, 2.8], "optB88-vdW": [-1.7, 0.9, 2.7], "RPBE": [-4.8, -1.7, 0.6], "range": [3.2, 2.7, 2.2], "range_without_RPBE": [1.1, 0.9, 0.7]}}, "backward": {"rev-vdW-DF2_zero_point_change_to_the_top_eV": -0.02, "rev-vdW-DF2_prefactor_over_the_top_at_300_°C_per_s": "1.7e+12", "log10_rate_constant_per_s": {"rev-vdW-DF2": [7.3, 8.1, 8.7], "r²SCAN+rVV10": [7.1, 8.0, 8.6], "optB88-vdW": [7.0, 7.9, 8.5], "RPBE": [5.2, 6.5, 7.3], "range": [2.1, 1.6, 1.4], "range_without_RPBE": [0.3, 0.2, 0.2]}}}, "in_rev-vdW-DF2": {"apart": {"HfH(cyclo[CCHCHCHCH])(Cp)*": "Hf to 4 Hf and 1 N; C to 1 Hf (×2); H to 1 Hf (×2)", "HfH(Cp)*": "Hf to 4 Hf and 1 N; C to 1 Hf; H to 1 Hf", "cyclo[CCHCHCHCH]*": "C to 1 Hf (×3)"}, "along_the_path": {"before": {"eV_against_the_top_on_the_structures_mesh": -1.52, "parting_Hf1–C12_Å": 2.3, "bonded": "Hf to 4 Hf and 1 N; C to 1 Hf; H to 1 Hf"}, "top": {"eV_against_the_top_on_the_structures_mesh": 0.0, "parting_Hf1–C12_Å": 4.11, "bonded": "Hf to 4 Hf and 1 N; C to 1 Hf (×5); C to 2 Hf; H to 1 Hf"}, "after": {"eV_against_the_top_on_the_structures_mesh": -0.29, "parting_Hf1–C12_Å": 5.04, "bonded": "Hf to 4 Hf and 1 N; C to 1 Hf (×5); H to 1 Hf"}}, "at_the_top": {"bonds_to_the_slab_Å": {"Hf1–N(s)": [2.13], "Hf1–Hf(s)": [3.04, 3.08, 3.11, 3.16], "C2–Hf(s)": [2.78], "C12–Hf(s)": [2.47, 2.54], "C13–Hf(s)": [2.58], "C15–Hf(s)": [2.65], "C17–Hf(s)": [2.76], "C19–Hf(s)": [2.58], "H21–Hf(s)": [2.04]}, "own_bonds_Å": {"Hf1–C2": 2.43, "Hf1–C4": 2.47, "C2–C4": 1.44, "Hf1–C6": 2.53, "C4–C6": 1.42, "Hf1–C8": 2.55, "C6–C8": 1.42, "Hf1–C10": 2.49, "C2–C10": 1.44, "C8–C10": 1.42, "C12–C13": 1.44, "C13–C15": 1.43, "C15–C17": 1.43, "C12–C19": 1.45, "C17–C19": 1.42, "Hf1–H21": 2.0}, "bader_charge_e": -1.43, "bader_charges_e": {"Hf1": 1.2, "C2": -0.31, "C4": -0.16, "C6": -0.15, "C8": -0.15, "C10": -0.15, "C12": -0.47, "C13": -0.22, "C15": -0.22, "C17": -0.19, "C19": -0.22}, "work_function_eV": {"clean": 2.87, "with_it": 3.28}, "d_band_centre_of_the_bonded_atoms_when_clean_eV": 1.44, "largest_move_of_a_slab_atom_Å": 0.32, "wavenumbers_cm-1": "25 53 69 82 97 102 120 141 147 219 250 259 265 303 309 516 565 586 587 612 690 699 733 740 756 762 772 789 809 824 825 858 861 965 967 984 985 1019 1038 1051 1058 1073 1094 1113 1232 1239 1296 1303 1320 1338 1348 1360 1401 1408 2929 2949 3004 3041 3057 3108 3121 3134 3146", "structure_Å": "Hf1 0.00 0.00 2.05; C2 -1.17 -2.01 2.74; H3 -1.66 -2.82 2.16; C4 -1.87 -0.93 3.38; H5 -2.87 -0.58 3.16; C6 -0.99 -0.38 4.35; H7 -1.22 0.47 4.99; C8 0.23 -1.11 4.33; H9 1.10 -0.92 4.95; C10 0.13 -2.12 3.35; H11 0.88 -2.87 3.12; C12 -3.87 1.38 2.04; C13 -5.18 1.94 2.24; H14 -6.11 1.36 2.35; C15 -5.12 3.35 2.46; H16 -5.91 3.97 2.90; C17 -3.73 3.70 2.48; H18 -3.34 4.64 2.87; C19 -2.99 2.50 2.27; H20 -1.90 2.42 2.40; H21 0.90 1.78 1.99; Hf(s) -1.28 -1.86 -0.03; Hf(s) 1.90 -1.12 -0.04; Hf(s) -2.18 1.27 0.15; Hf(s) 1.04 2.07 -0.02; N(s) -0.12 0.13 -0.06; Hf(s) -5.11 0.54 0.08; Hf(s) -5.94 3.60 -0.05; Hf(s) -2.86 4.36 -0.06"}}, "notes": ["Whatever has over nine atoms other than H is in a wider cell than the rest. Each energy is taken against its own cell's clean slab."], "doubts": ["Some of these results are doubtful; see the notes after them."], "notes_on_the_results": {"doubts": ["On a rigid slab the saddle has no imaginary mode, so its lowest one is left out of the rates."]}, "run_times": ["a search for a fragment's poses with the learned potential PET-MAD (141 atoms): 1,310 s on 16 vCPUs (AMD EPYC).", "a search for a step's saddles with the learned potential PET-MAD (141 atoms): 1,662 s on 16 vCPUs (Intel Xeon).", "rev-vdW-DF2 search for a saddle and its ends in our DFT code, with the learned potential PET-MAD choosing the steps, 2 runs (141 atoms): 1,047 to 4,204 s each on 16 vCPUs (Intel Xeon).", "rev-vdW-DF2 relaxation of a slab in our DFT code (120 atoms): 125 s on 16 vCPUs (AMD EPYC).", "a run of our DFT code that needed more memory, 2 runs (120 to 141 atoms): 257 to 1,107 s each on 16 vCPUs (Intel Xeon).", "rev-vdW-DF2 single point on a slab in our DFT code, with a search for lower electronic states, 2 runs (120 to 141 atoms): 688 to 928 s each on 32 vCPUs (AMD EPYC).", "r²SCAN+rVV10 single point on a slab in our DFT code, with a search for lower electronic states, 2 runs (120 to 141 atoms): 899 to 1,032 s each on 16 vCPUs (Intel Xeon).", "optB88-vdW single point on a slab in our DFT code, with a search for lower electronic states, 2 runs (120 to 141 atoms): 215 to 219 s each on 16 vCPUs (AMD EPYC).", "RPBE single point on a slab in our DFT code, with a search for lower electronic states, 2 runs (120 to 141 atoms): 162 to 183 s each on 16 vCPUs (AMD EPYC).", "rev-vdW-DF2 single point on a slab in our DFT code, with a search for lower electronic states (120 atoms): 70 s on 16 vCPUs (AMD EPYC).", "searches for saddles and their ends with a learned potential, and not DFT (141 atoms): 15 s on one shared H100.", "rev-vdW-DF2 force constants of an adsorbate by finite differences in our DFT code, 4 runs (141 atoms): 1,390 to 5,144 s each on 16 vCPUs (AMD EPYC, Intel Xeon)."]}